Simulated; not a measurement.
{"material": "AlN with Sc on 50% of the cation sites, with the dopants in quasi-random arrangement 3, stress-free", "wanted": "its permittivity, stiffness and piezoelectric constants", "series": ["AlN with 24 Sc on cation sites, in a cell of 48 formula units, stress-free: the dopants' arrangement changes", "AlN with n Sc on cation sites, in a cell of 48 formula units, with the dopants in quasi-random arrangement 3, stress-free: the number n changes"], "method": "Plane-wave PAW DFT in our DFT code, at 0 K, in a neutral periodic cell of 48 formula units, Al24Sc24N48, with a smooth cutoff centred at 570 eV (510 in HSE06). Structures were searched with the learned potential PET-MAD, and relaxed on the forces of r²SCAN+rVV10. The cations are in one fixed quasi-random arrangement. The cell's a and c are relaxed, and it keeps its hexagonal shape. Values in r²SCAN, PBEsol, LDA and HSE06 are each relaxed again in that functional, on its own lattice. Gaps are between the last filled and the first empty level on four k-points that include Γ, after a search for lower electronic states. Optical permittivities and Born charges are by perturbation theory, on k-points that our DFT code refines. The ions' harmonic response, the stiffness and the Berry phases are by finite differences on the k-point (¼, ¼, ¼), and in HSE06 on those four points.", "definitions": "Permittivities are relative and at fixed strain, stiffnesses are at fixed field, and piezoelectric constants are the proper ones. All are those of one domain, with no part from moving walls, hopping defects or a change of phase. Axis 3 is c, from a cation to the anion that it bonds along c, and the tensors are averaged about it. d33f = e33/C33 and e31f = e31 − e33·C13/C33 are a clamped film's, kt² = e33²/(e33² + ε₀·ε33·C33), and the sound speed is the longitudinal one at open circuit. The effective polar frequency is that at which one vibration with all the Born charges' strength would give the ions' part of the permittivity. The shifts are means along axis 3, for a field or a strain along it, and linearity is tested only there. Coordinations are Hoppe's effective ones.", "known_errors": ["Mean errors of r²SCAN+rVV10 against measurements at room temperature, with marks that were set beforehand: undoped wurtzites' stiffness, 5% on 15 values (mark 10%); undoped wurtzites' piezoelectric constants, 17% on 6 values (mark 20%); undoped wurtzites' static permittivity, 8% on 5 values (mark 15%); AlScN's stiffness, 5% on 14 values (mark 10%) and 8% on 6 changes with doping (mark 50%); AlScN's piezoelectric constants e, 10% on 11 values (mark 20%) and 22% on 2 changes with doping (mark 50%); AlScN's piezoelectric constants d, 13% on 7 values (mark 30%); d33 in wurtzite alloys other than AlScN, 57% on 4 values (mark 30%), which misses; their gain in d33, 37% on 6 changes with doping (mark 50%); AlN alloys' coupling, 36% on 7 values (mark 30%) and 65% on 2 changes with doping (mark 50%), which misses; AlN alloys' sound speed, 6% on 5 values (mark 7%) and 20% on 3 changes with doping (mark 50%); AlN alloys' static permittivity, 19% on 8 values (mark 20%); wurtzites' optical permittivity, 12% on 11 values (mark 10%) and 37% on 5 changes with doping (mark 50%), which misses.", "For AlN and its alloys alone, the sizes were off by these amounts: static permittivity −35 to +15% (9 values); constants e −13 to +24% (14 values); constants d −22 to +28% (9 values); coupling −4 to +94% (7 values); stiffness −16 to +14% (19 values); optical permittivity −6 to −3% (3 values).", "Most alloys' measured values are films' or resonators', and laboratories differ by up to about half, so that error may not all be the method's. Strained films, GaN's piezoelectric constants and hosts other than AlN, GaN and ZnO weren't checked against measurements.", "Against denser k-meshes, in three alloys, the semilocal permittivities, stiffnesses and e33 moved by 0.2% at most, and the shears' e by under 2%.", "In 8 polar cells VASP, along our DFT code's patterns of shifts, differed on average by 12.6% in the ions' part of ε33, 1.2% in e33 and 0.3% in C33.", "In 12 nitride alloys, the standard deviation between two or three quasi-random arrangements was 0 to 8% in e33, 1 to 12% in d33f and 0 to 5% in ε33."], "phases": {"wurtzite": {"static_permittivity_33": {"r²SCAN+rVV10": 17.52, "r²SCAN": 16.66, "HSE06": 17.02}, "static_permittivity_11": {"r²SCAN+rVV10": 10.2, "r²SCAN": 10.22, "HSE06": 9.92}, "optical_permittivity_33": {"r²SCAN+rVV10": 5.69, "r²SCAN": 5.63, "HSE06": 5.33}, "optical_permittivity_11": {"r²SCAN+rVV10": 5.36, "r²SCAN": 5.32, "HSE06": 5.03}, "e33_C_per_m2": {"r²SCAN+rVV10": 3.8, "r²SCAN": 3.52, "HSE06": 3.76}, "e31_C_per_m2": {"r²SCAN+rVV10": -0.89, "r²SCAN": -0.83, "HSE06": -0.86}, "e15_C_per_m2": {"r²SCAN+rVV10": -0.12, "r²SCAN": -0.13, "HSE06": -0.12}, "d33_pm_per_V": {"r²SCAN+rVV10": 103.9, "r²SCAN": 85.8, "HSE06": 111.1}, "d31_pm_per_V": {"r²SCAN+rVV10": -34.2, "r²SCAN": -28.6, "HSE06": -36.5}, "d15_pm_per_V": {"r²SCAN+rVV10": -1.1, "r²SCAN": -1.1, "HSE06": -1.0}, "d33f_pm_per_V": {"r²SCAN+rVV10": 29.52, "r²SCAN": 26.57, "HSE06": 29.9}, "e31f_C_per_m2": {"r²SCAN+rVV10": -5.03, "r²SCAN": -4.48, "HSE06": -5.05}, "thickness_coupling_kt2_percent": {"r²SCAN+rVV10": 42.0, "r²SCAN": 38.8, "HSE06": 42.8}, "C33_GPa": {"r²SCAN+rVV10": 129, "r²SCAN": 133, "HSE06": 126}, "C11_GPa": {"r²SCAN+rVV10": 285, "r²SCAN": 283, "HSE06": 287}, "C12_GPa": {"r²SCAN+rVV10": 167, "r²SCAN": 159, "HSE06": 163}, "C13_GPa": {"r²SCAN+rVV10": 140, "r²SCAN": 138, "HSE06": 140}, "C44_GPa": {"r²SCAN+rVV10": 117, "r²SCAN": 113, "HSE06": 119}, "sound_speed_along_c_km_per_s": {"r²SCAN+rVV10": 8.0, "r²SCAN": 7.93, "HSE06": 7.97}, "gap_eV": {"r²SCAN+rVV10": 2.81, "r²SCAN": 3.02, "HSE06": 3.72}, "lattice_constants_A": {"r²SCAN+rVV10": [3.381, 4.832], "r²SCAN": [3.375, 4.89], "HSE06": [3.379, 4.848]}, "no_value": {"PBEsol": "It flattened into the non-polar layered structure. It ended with a mean buckling of -0.01 Å, 24 columns flat, and its atoms 0.11 Å rms sideways from their sites.", "LDA": "It flattened into the non-polar layered structure. It ended with a mean buckling of 0.0 Å, 24 columns flat, and its atoms 0.11 Å rms sideways from their sites."}, "what_explains_them_in_r²SCAN+rVV10": {"c_over_a": 1.429, "mean_u": 0.419, "least_and_most_buckling_of_a_column_A": [0.21, 0.53], "volume_per_cation_site_A3": 23.92, "density_g_per_cm3": 3.47, "by_element": {"Al": {"coordination": 3.9, "bond_A": 1.915, "bader_charge_e": 2.49, "born_charge_11_33_e": [2.69, 2.85], "shift_against_N_pm_per_MV_per_cm": 0.38, "shift_against_N_pm_per_percent_of_strain": 1.6}, "Sc": {"coordination": 4.1, "bond_A": 2.094, "bader_charge_e": 1.88, "born_charge_11_33_e": [3.05, 3.33], "shift_against_N_pm_per_MV_per_cm": 0.61, "shift_against_N_pm_per_percent_of_strain": 2.41}, "N": {"coordination": 3.8, "bond_A": 1.984, "bader_charge_e": -2.19, "born_charge_11_33_e": [-2.87, -3.09]}}, "largest_shear_stress_that_the_held_shape_leaves_GPa": 0.2, "effective_polar_frequency_11_33_per_cm": [594, 409], "ions'_part_of_the_permittivity_33": {"linear": 11.83, "between fields of ±1 MV/cm": 11.83}, "with_the_ions_clamped": {"e33_C_per_m2": -0.38, "C33_GPa": 319}, "ions'_part_of_e33_C_per_m2": {"linear": 4.18, "between strains of ±0.5%": 4.19}}}}, "changes": {"from": "AlN with Sc on 50% of the cation sites, stress-free", "the wurtzite phase's static permittivity along c": {"r²SCAN+rVV10": -0.65, "r²SCAN": -0.36, "HSE06": -0.69, "methods_agree_on_the_sign": "yes"}, "the wurtzite phase's e33, in C/m²": {"r²SCAN+rVV10": -0.14, "r²SCAN": -0.08, "HSE06": -0.15, "methods_agree_on_the_sign": "yes"}, "the wurtzite phase's d33 with its plane clamped, in pm/V": {"r²SCAN+rVV10": -2.41, "r²SCAN": -1.14, "HSE06": -2.48, "methods_agree_on_the_sign": "yes"}, "the wurtzite phase's thickness coupling kt², in %": {"r²SCAN+rVV10": -1.9, "r²SCAN": -1.0, "HSE06": -1.9, "methods_agree_on_the_sign": "yes"}, "the wurtzite phase's C33, in GPa": {"r²SCAN+rVV10": 5, "r²SCAN": 3, "HSE06": 5, "methods_agree_on_the_sign": "yes"}}, "r²SCAN+rVV10_structure_of_the_wurtzite_phase": {"cell_A": [[10.143, 0.0, 0.0], [0.0, 11.712, 0.0], [0.0, 0.0, 9.663]], "fractional_positions": {"Al": "0.9991 0.0042 0.0037; 0.1707 0.2443 0.0075; 0.1760 0.4054 0.2620; 0.0035 0.0059 0.5064; 0.1772 0.2466 0.5042; 0.1763 0.9247 0.7637; 0.3314 0.0095 0.0123; 0.3385 0.1715 0.2558; 0.4971 0.2516 0.5171; 0.3325 0.1596 0.7562; 0.4975 0.4205 0.7588; 0.3279 0.4895 0.0053; 0.5050 0.9236 0.2553; 0.3401 0.4959 0.5064; 0.3391 0.6631 0.7618; 0.4912 0.9251 0.7554; 0.8368 0.2410 0.0018; 0.6634 0.0099 0.5139; 0.8258 0.2459 0.5111; 0.6630 0.1706 0.7533; 0.8278 0.4077 0.7627; 0.8394 0.7622 0.0136; 0.8299 0.9277 0.2613; 0.6658 0.6728 0.7658", "Sc": "0.0016 0.1682 0.2502; 0.0043 0.1676 0.7412; 0.1791 0.4099 0.7385; 0.0082 0.4873 0.9938; 0.1633 0.7522 0.9827; 0.0010 0.6618 0.2423; 0.1634 0.9221 0.2345; 0.9996 0.4859 0.4921; 0.1702 0.7533 0.5043; 0.9891 0.6626 0.7431; 0.4951 0.2464 0.9825; 0.4950 0.4100 0.2453; 0.3344 0.0063 0.4877; 0.4923 0.7600 0.9881; 0.3314 0.6604 0.2389; 0.4989 0.7520 0.5015; 0.6702 0.9968 0.9872; 0.6601 0.1600 0.2505; 0.8299 0.4082 0.2388; 0.6668 0.5027 0.9847; 0.6619 0.6759 0.2324; 0.6650 0.4968 0.5058; 0.8282 0.7569 0.4826; 0.8359 0.9177 0.7362", "N": "0.9834 0.9998 0.1997; 0.1819 0.2495 0.2059; 0.0007 0.1708 0.4750; 0.1841 0.4063 0.4654; 0.0188 0.9938 0.7021; 0.1846 0.2387 0.6969; 0.0036 0.1671 0.9652; 0.1813 0.3999 0.9516; 0.0159 0.4828 0.2209; 0.1651 0.7505 0.2033; 0.0007 0.6622 0.4714; 0.1547 0.9250 0.4490; 0.9887 0.4848 0.7193; 0.1799 0.7569 0.7319; 0.9839 0.6655 0.9701; 0.1683 0.9343 0.9672; 0.3474 0.0116 0.2134; 0.4911 0.2416 0.1955; 0.3397 0.1798 0.4525; 0.4929 0.4077 0.4661; 0.3335 0.0008 0.7049; 0.4960 0.2513 0.7200; 0.3177 0.1593 0.9498; 0.4877 0.4215 0.9554; 0.3204 0.4871 0.1997; 0.4903 0.7686 0.2073; 0.3329 0.6531 0.4569; 0.5153 0.9259 0.4537; 0.3501 0.5087 0.7022; 0.4994 0.7535 0.7297; 0.3303 0.6483 0.9612; 0.4811 0.9324 0.9494; 0.6675 0.9879 0.2032; 0.8290 0.2403 0.1965; 0.6598 0.1694 0.4716; 0.8267 0.3986 0.4551; 0.6518 0.0081 0.7139; 0.8179 0.2527 0.7062; 0.6794 0.1690 0.9503; 0.8345 0.3989 0.9620; 0.6629 0.5026 0.2013; 0.8374 0.7690 0.2189; 0.6616 0.6649 0.4480; 0.8318 0.9415 0.4662; 0.6663 0.5026 0.7339; 0.8160 0.7451 0.6988; 0.6792 0.6854 0.9674; 0.8525 0.9135 0.9500"}}, "run_times": ["one phase's search with PET-MAD, and its r²SCAN+rVV10 relaxations in our DFT code, 2 runs (96 atoms): 173 to 243 s each on 8 vCPUs (AMD EPYC).", "r²SCAN+rVV10 relaxations and responses to fields and strains, for 1 phase, in our DFT code (96 atoms): 857 s on 16 vCPUs (AMD EPYC).", "the phases relaxed again in r²SCAN, in our DFT code, with steps from PET-MAD (96 atoms): 83 s on 8 vCPUs (AMD EPYC).", "r²SCAN relaxations and responses to fields and strains, for 1 phase, in our DFT code (96 atoms): 553 s on 16 vCPUs (AMD EPYC).", "the phases relaxed again in PBEsol, in our DFT code, with steps from PET-MAD (96 atoms): 148 s on 8 vCPUs (Intel Xeon).", "the phases relaxed again in LDA, in our DFT code, with steps from PET-MAD (96 atoms): 139 s on 8 vCPUs (AMD EPYC).", "HSE06 relaxations and responses to fields and strains, for 1 phase, in our DFT code (96 atoms): 137 s on one H200."]}